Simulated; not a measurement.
{"formula": "Y2Pd4GaSn3", "space_group": "P-4m2", "property": "electric field gradients and quadrupole couplings", "method": {"name": "r²SCAN", "program": "our DFT code", "known_error": "In our tests on 74 crystals, 83 quadrupole couplings of various elements lay typically 10% from the measured ones, and within 25% four times in five, though small ones can be far off."}, "notes": ["The gradients are for atoms at rest. Vzz is the tensor's principal value of largest size. A coupling is the size of eQVzz/h, for the isotope's tabulated quadrupole moment Q (Stone, IAEA, INDC(NDS)-0833, 2021). A site's number counts its element's sites in the structure's order.", "Spin–orbit coupling is left out, which can move the gradients at and beside Sn. In our tests it moved some heavy elements' by next to nothing, and Bi's in Bi₂Se₃ by over half."], "caution": "Some of these results are doubtful; see the notes after them.", "structure": {"cell": {"a": 4.364, "c": 10.905}, "sites": [["Y", "2g", 0, 0.5, 0.2556], ["Pd", "1a", 0, 0, 0], ["Pd", "1b", 0.5, 0.5, 0], ["Pd", "2g", 0, 0.5, 0.6294], ["Ga", "1c", 0.5, 0.5, 0.5], ["Sn", "1d", 0, 0, 0.5], ["Sn", "2g", 0, 0.5, 0.8645]], "relaxed_in": "r²SCAN", "starting_structure": "a guess, made by putting other elements into a known structure and scaling its cell"}, "values": {"sites": {"Y": {"Vzz_1e21_V_per_m2": 2.79, "asymmetry": 0.24}, "Pd1": {"Vzz_1e21_V_per_m2": 0.74, "asymmetry": 0.0, "isotope": "105Pd", "quadrupole_coupling_size_MHz": 11.8, "highest_NQR_line_MHz": 3.55}, "Pd2": {"Vzz_1e21_V_per_m2": 0.9, "asymmetry": 0.0, "isotope": "105Pd", "quadrupole_coupling_size_MHz": 14.4, "highest_NQR_line_MHz": 4.32}, "Pd3": {"Vzz_1e21_V_per_m2": -1.39, "asymmetry": 0.04, "isotope": "105Pd", "quadrupole_coupling_size_MHz": 22.1, "highest_NQR_line_MHz": 6.64}, "Ga": {"Vzz_1e21_V_per_m2": -3.78, "asymmetry": 0.0, "Vzz_axis": "along c", "isotope": "69Ga", "quadrupole_coupling_size_MHz": 15.6, "highest_NQR_line_MHz": 7.81}, "Sn1": {"Vzz_1e21_V_per_m2": -7.55, "asymmetry": 0.0}, "Sn2": {"Vzz_1e21_V_per_m2": -0.95, "asymmetry": 0.48}}}, "ground_state": {"method": "r²SCAN", "program": "our DFT code", "energy_above_hull_meV_per_atom": 63, "magnetic_order": "none"}, "notes_on_the_results": {"notes": ["By Löwdin's projections, Ga's p orbital along the axis of Vzz holds 0.93 electrons, and the two across it 0.73 each on average. These counts move charge from anions to cations, so they compare only between sites with like neighbours, and to about 0.03 electron. In our tests an imbalance of under 0.2 electron followed the gradient poorly.", "The gradient at Pd1, Pd2 and Pd3 is what is left of large parts that cancel. In our repeats of gradients over 0.3 × 10²¹ V/m² that passed our other checks, our DFT code's and VASP's sizes differed by over a quarter at 3 of 36 sites of Pd and 12 of 55 of Pt.", "At Y, Pd1, Pd2, Pd3, Sn1 and Sn2, a coarser mesh of k-points may change the gradient by up to a quarter, or by 0.04 × 10²¹ V/m² where it is small."]}, "run_times": {"this_property": ["Our DFT code, r²SCAN single point with electric field gradients, 2 runs (10 atoms): 14 s (968 k-points) and 32 s (1,960 k-points) on 16 vCPUs.", "Our DFT code, r²SCAN single point (10 atoms, 432 k-points): 47 s on 4 vCPUs (Intel Xeon).", "Together these used 15 vCPU-minutes."]}}